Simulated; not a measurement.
{"formula": "GeB3", "space_group": "Imma", "property": "Seebeck coefficient against doping and temperature", "of": {"carriers": "holes"}, "method": {"name": "Boltzmann equation at a constant relaxation time, on HSE06's bands with spin–orbit coupling, as our own script fitted them to its levels and r²SCAN's", "program": "The DFT code and BoltzTraP2 26.3.1", "known_error": "In our only tests with gaps over 1 eV in r²SCAN, on three oxides and TiCoSb, whose gaps reach 2.2 eV, it fell short of all 14 measured coefficients, typically by a third."}, "notes": ["BoltzTraP2 interpolated the bands from 323 k-points that symmetry leaves distinct, and misses further points near the edges by about 2 meV.", "Each mass is that of one parabolic band with as many holes and the same conductivity or Seebeck coefficient.", "The values without an axis are for grains of all orientations side by side.", "While one sign of carrier conducts, the coefficient depends on how the relaxation time changes with energy, and not on its length. The second set of values has scattering in proportion to the density of states, which in doped crystals missed measurements by more, nearly always falling short, and sometimes had the wrong sign.", "The highest power factor is sought among the dopings of 10¹⁷ to 10²¹ per cm³ that give the coefficient the carriers' own sign, and leave the Fermi level within 0.5 eV of the gap.", "Doping only moves the Fermi level in the static crystal's bands, which is crude at 10²¹ per cm³. Phonon drag and polarons are left out, and whether the crystal can be so doped or so heated isn't calculated.", "The remaining notes are on the crystal's structure and ground state.", "The gap in r²SCAN is typically 20 to 30% too narrow, by our tests."], "structure": {"cell": {"a": 8.471, "b": 12.801, "c": 6.273}, "sites": [["Ge", "8h", 0, 0.1521, 0.0037], ["Ge", "8i", 0.2262, 0.25, 0.5595], ["B", "8h", 0, 0.0673, 0.7254], ["B", "8h", 0, 0.072, 0.2803], ["B", "16j", 0.1086, 0.1099, 0.5031], ["B", "16j", 0.1749, 0.0015, 0.3449]], "relaxed_in": "r²SCAN", "starting_structure": "a guess, made by putting other elements into another crystal's structure, and relaxing or resizing it with learned potentials"}, "values": {"net_doping_per_cm3": [1e+18, 1e+19, 1e+20, 1e+21], "seebeck_coefficient_microvolt_per_K": {"300 K": [601, 404, 222, 99], "600 K": [720, 522, 327, 149], "900 K": [767, 569, 371, 180]}, "seebeck_coefficient_with_scattering_by_density_of_states_microvolt_per_K": {"300 K": [514, 317, 128, 48], "600 K": [632, 434, 242, 93], "900 K": [700, 502, 307, 132]}, "seebeck_coefficient_by_axis_microvolt_per_K": {"a": {"300 K": [576, 379, 193, 80], "600 K": [696, 498, 304, 138], "900 K": [755, 557, 360, 176]}, "b": {"300 K": [561, 364, 179, 74], "600 K": [686, 488, 295, 136], "900 K": [757, 559, 363, 184]}, "c": {"300 K": [667, 470, 282, 116], "600 K": [751, 553, 355, 158], "900 K": [778, 580, 381, 180]}}, "conductivity_over_relaxation_time_1e18_per_ohm_m_s": {"300 K": [0.034, 0.34, 3.1, 22], "600 K": [0.024, 0.24, 2.3, 20], "900 K": [0.019, 0.19, 1.9, 17]}, "conductivity_over_relaxation_time_by_axis_1e18_per_ohm_m_s": {"a": {"300 K": [0.045, 0.45, 4.0, 21], "600 K": [0.025, 0.25, 2.4, 18], "900 K": [0.019, 0.19, 1.8, 16]}, "b": {"300 K": [0.025, 0.24, 2.1, 9.5], "600 K": [0.012, 0.12, 1.2, 8.3], "900 K": [0.009, 0.09, 0.87, 7.4]}, "c": {"300 K": [0.031, 0.32, 3.3, 37], "600 K": [0.033, 0.33, 3.3, 32], "900 K": [0.029, 0.29, 2.9, 27]}}, "fermi_level_below_the_valence_band_top_eV": {"300 K": [-0.12, -0.06, 0.01, 0.11], "600 K": [-0.31, -0.19, -0.06, 0.08], "900 K": [-0.52, -0.34, -0.16, 0.04]}, "conductivity_mass_in_electron_masses": {"300 K": [0.83, 0.84, 0.91, 1.3], "600 K": [1.2, 1.2, 1.2, 1.4], "900 K": [1.5, 1.5, 1.5, 1.7]}, "seebeck_mass_in_electron_masses": {"300 K": [2.3, 2.3, 2.5, 3.5], "600 K": [2.9, 2.9, 2.9, 3.0], "900 K": [2.8, 2.8, 2.8, 2.7]}, "highest_power_factor_over_relaxation_time_1e10_W_per_m_K2_s": {"300 K": 22, "600 K": 44, "900 K": 54}, "doping_at_that_power_factor_per_cm3": {"300 K": 7e+20, "600 K": 8e+20, "900 K": 1e+21}, "seebeck_coefficient_at_that_power_factor_microvolt_per_K": {"300 K": 114, "600 K": 166, "900 K": 183}, "gap_of_these_bands_eV": 2.29}, "ground_state": {"method": "r²SCAN", "program": "dft", "energy_above_hull_meV_per_atom": 0, "magnetic_order": "none"}, "notes_on_the_results": {"notes": ["The bands are r²SCAN's, corrected by a fit to HSE06's own levels at 48 k-points. Near the edges the fit misses a point that is left out of it by about 10 meV, on average.", "The bands have a gap of 2.29 eV, against a gap of 1.87 eV in r²SCAN with spin–orbit coupling.", "Within 0.3 eV of their top, the valence bands have maxima at a point near k = (0.5, 0.28, 0.5) (4 valleys), at a point near k = (0, 0.53, 0) (2 valleys, 0.05 eV lower) and at a point near k = (0.37, 0.01, 0) (2 valleys, 0.28 eV lower). Here k is in the reciprocal axes of the conventional cell. Valleys with a barrier of under 15 meV between them count as one."]}, "run_times": {"this_property": ["r²SCAN+SOC single point with band energies, 9 runs (32 atoms, 32 k-points): from 15 s (bands at 6 k-points) to 62 s (bands at 79 k-points) on 16 vCPUs (AMD EPYC), summing to 6.1 min.", "Gaussian-process model of a hybrid's correction to the bands, 4 runs: 1 to 3 s each on 4 vCPUs, summing to 8 s.", "HSE06+SOC single point with band energies, 6 runs (32 atoms, 16 k-points, light settings): from 66 s (bands at 6 k-points) to 86 s (bands at 9 k-points) on 32 vCPUs (AMD EPYC), summing to 7.8 min.", "BoltzTraP2, band interpolation and Boltzmann transport (32 atoms, 14 bands, 323 irreducible k-points): 8 s on 4 vCPUs (AMD EPYC).", "BoltzTraP2, band interpolation and search for valleys (32 atoms, 14 bands, 323 irreducible k-points): 4 s on 4 vCPUs (AMD EPYC).", "Together these used 5.8 vCPU-hours."]}}